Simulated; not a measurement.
{"molecule": "TMCTS", "what": "The cross section and rate for the ionisation of 2,4,6,8-tetramethylcyclotetrasiloxane by electrons, with its polarisability, in the gas", "formula": "C4H16O4Si4", "smiles": "C[SiH]1O[SiH](C)O[SiH](C)O[SiH](C)O1", "about": "Each species is calculated as one molecule in vacuum, in its lowest form found. Molecules are chosen to fill series, and some have never been made.", "series": ["The ions of siloxanes, in the gas"], "method": {"structure": "The lowest form found of the neutral, a singlet, from starts that the learned potential OrbMol-v2 proposed. It was relaxed in ωB97X-D3(BJ), in PySCF.", "cross_section": "The binary-encounter-Bethe (BEB) model of Kim and Rudd (Phys. Rev. A 50, 3954), a formula with no fitted constant, on the binding and kinetic energies of Hartree–Fock orbitals from PySCF 2.15.1. Those are in def2-TZVP. The level with the largest share (89%) of the orbital that ωB97X-D3(BJ)'s ion lacks is moved to ωB97M-V's vertical ionisation energy, as is any that lies above that, and the others keep Hartree–Fock's energies, which are often too deep. The rates depend strongly on those levels, so they're rougher than the peak. It's the total over all the ions that a collision gives, but leaves out excitation followed by autoionisation. Orbitals of like energies are listed together. Atoms beyond Ne have that basis uncontracted, and SBKJC core potentials, after Huo and Kim (Chem. Phys. Lett. 319, 576). Ionisation from those cores is left out.", "on_G₀W₀'s_levels": "The same sum, on ωB97X-D3(BJ)'s orbitals in that basis, with their binding energies from PySCF's G₀W₀ (density-fitted, by analytic continuation), and with no level moved. Each estimates a band of the photoelectron spectrum, without spin–orbit coupling, though beyond about 20 eV a real band often breaks up into satellites. Levels that DFT puts deeper than 40 eV only keep DFT's energies, and are marked so. A level's make-up is Löwdin's, in the free atoms' orbitals.", "dipole_and_polarisability": "ωB97M-V without its VV10 term, in PySCF, with all electrons in x2c-TZVPPall and diffuse functions. The polarisability is the electronic part alone, from the dipole in small static fields."}, "checks_against_measurements": ["On 13 measured peak cross sections of main-group molecules (etchants, CO2 and halides of Si, Ga, Ge and Sn), BEB on Hartree–Fock's levels is off by a mean of 1.54 Å² (20.6%), and it misses the limits that were set beforehand (20% in values, 50% in their differences, and 85% of those with the right sign). Its mean signed error is -9.8%, and its largest is 3.71 Å². Its differences between related molecules are 38% off, and 10 of the 11 that are clearly not zero have the right sign. On those 13, BEB on G₀W₀'s levels is off by 22.7%, and misses the limits too. On 7 more (alcohols, oxides of nitrogen and C2H2), which are too few to judge, the two are off by 12.5% and 20.6%, or 16.1% and 19.5% with a rough value for SiMe4.", "The rates, and the cross sections away from the peak, aren't checked.", "On 240 measured photoelectron bands up to 20 eV, of 50 small closed-shell molecules with no metal (matched in order), G₀W₀ is off by a mean of 0.24 eV (1.6%) and at most 1.0 eV, which passes the limit of 3% that was set beforehand. On 58 measured first bands of closed shells, many with heavy atoms, G₀W₀ is off by a mean of 0.15 eV (1.3%) and at most 0.5 eV, which passes the limit of 3% that was set beforehand. Radicals' aren't checked.", "On 16 measured polarisabilities (of hydrides, halides, three metallocenes and OsO4), ωB97M-V is off by a mean of 0.31 Å³ (3.6%), which passes the limit of 6% that was set beforehand, as do its trends. Its mean signed error is -2.2%, and its largest is 0.93 Å³. Its differences between related molecules are 11% off, and 23 of the 23 that are clearly not zero have the right sign."], "vertical_ionisation_energy_eV": {"ωB97M-V": 10.29, "PBE0-D3(BJ)": 9.56, "r²SCAN-D4": 9.1, "B2GP-PLYP-D3(BJ)": 10.25}, "Hartree–Fock_orbitals_[binding_eV,kinetic_eV,electrons]": [[11.6, 34.9, 2, "moved to the ionisation energy"], [11.9, 33.2, 4], [12.3, 28.1, 2], [13.4, 58.0, 2], [13.7, 41.0, 4], [13.9, 40.4, 2], [14.4, 41.2, 2], [14.6, 37.6, 4], [15.0, 30.2, 10], [15.3, 30.0, 2], [15.4, 38.8, 2], [15.6, 34.1, 4], [16.0, 33.9, 2], [16.8, 30.9, 2], [17.0, 41.3, 2], [17.2, 35.8, 2], [18.2, 51.7, 2], [20.3, 41.1, 4], [21.5, 36.8, 2], [25.7, 31.8, 8], [36.1, 72.3, 6], [37.0, 66.3, 2], [304.9, 435.9, 8], [559.1, 794.3, 8]], "BEB_cross_section_Å²": {"12 eV": 0.222, "15 eV": 1.68, "20 eV": 7.55, "30 eV": 16.9, "50 eV": 25.1, "70 eV": 27.3, "100 eV": 27.0, "200 eV": 21.9, "500 eV": 13.0, "1000 eV": 7.91}, "its_peak": {"eV": 80, "Å²": 27.4}, "BEB_rate_coefficient_for_Maxwellian_electrons_m³_per_s": {"kT = 2 eV": {"value": 2.9e-16, "with_the_methods'_highest_and_lowest_ionisation_energies": [2.9e-16, 3.9e-16]}, "kT = 3 eV": {"value": 3.1e-15, "with_the_methods'_highest_and_lowest_ionisation_energies": [3.1e-15, 3.7e-15]}, "kT = 5 eV": {"value": 2.6e-14, "with_the_methods'_highest_and_lowest_ionisation_energies": [2.6e-14, 2.8e-14]}, "kT = 10 eV": {"value": 1.6e-13, "with_the_methods'_highest_and_lowest_ionisation_energies": [1.6e-13, 1.7e-13]}}, "on_G₀W₀'s_levels": {"G₀W₀_levels_[binding_eV,kinetic_eV,electrons,make-up]": [[10.7, 38.9, 2, "31% O 2p, 29% C 2p"], [11.0, 38.3, 4, "32% O 2p, 27% C 2p"], [11.5, 32.6, 2, "38% C 2p, 24% H 1s"], [11.8, 60.5, 2, "86% O 2p"], [12.2, 52.5, 2, "73% O 2p"], [12.6, 40.1, 2, "38% O 2p, 29% C 2p"], [12.7, 45.2, 2, "55% O 2p"], [12.9, 51.9, 2, "72% O 2p"], [13.4, 36.3, 2, "34% O 2p, 28% H 1s"], [13.7, 36.3, 4, "34% C 2p, 32% O 2p"], [13.7, 37.8, 2, "38% O 2p, 33% C 2p"], [14.1, 30.5, 6, "50% C 2p, 31% H 1s"], [14.4, 29.1, 8, "48% C 2p, 29% H 1s"], [14.8, 27.7, 2, "30% C 2p, 27% H 1s"], [15.2, 35.9, 2, "52% O 2p"], [15.6, 30.4, 4, "34% O 2p, 21% H 1s"], [16.4, 50.8, 2, "76% O 2p"], [18.3, 39.9, 4, "58% O 2p"], [19.5, 35.5, 2, "54% O 2p, 21% Si 3s"], [22.7, 32.5, 8, "49% C 2s, 34% H 1s"], [30.0, 76.9, 2, "80% O 2s"], [30.6, 70.8, 4, "74% O 2s"], [31.3, 65.4, 2, "69% O 2s"], [279.0, 435.5, 8, "99% C 1s", "DFT's"], [522.7, 793.8, 8, "100% O 1s", "DFT's"]], "BEB_cross_section_Å²": {"12 eV": 0.373, "15 eV": 2.93, "20 eV": 10.1, "30 eV": 20.6, "50 eV": 29.3, "70 eV": 31.3, "100 eV": 30.7, "200 eV": 24.5, "500 eV": 14.4, "1000 eV": 8.77}, "its_peak": {"eV": 76, "Å²": 31.4}, "BEB_rate_coefficient_for_Maxwellian_electrons_m³_per_s": {"kT = 2 eV": 4.3e-16, "kT = 3 eV": 4.4e-15, "kT = 5 eV": 3.4e-14, "kT = 10 eV": 2e-13}, "agreement": "Its first level, at 10.71 eV, is 4% above ωB97M-V's vertical ionisation energy. Its peak is 14% above that on Hartree–Fock's levels, and its rate at kT = 3 eV is 42% above theirs."}, "in_ωB97M-V": {"dipole_moment_D": 0.97, "mean_polarisability_Å³": 22.2}, "atoms_in_ωB97X-D3(BJ)_Å": "C 0.000 0.000 0.000; Si 1.746 0.548 0.275; O 2.744 -0.498 -0.491; Si 4.341 -0.744 -0.764; C 4.550 -2.304 -1.732; O 4.957 0.505 -1.622; Si 5.194 2.118 -1.453; C 5.522 2.525 0.328; O 3.870 2.926 -1.981; Si 2.256 2.774 -1.761; C 1.479 4.451 -1.779; O 1.974 2.062 -0.310; H -0.707 0.684 0.495; H -0.228 -0.015 -1.078; H -0.161 -1.013 0.400; H 2.103 0.595 1.714; H 5.032 -0.798 0.551; H 4.140 -3.164 -1.180; H 4.022 -2.227 -2.696; H 5.615 -2.496 -1.935; H 6.320 2.501 -2.334; H 5.694 3.605 0.453; H 4.662 2.245 0.957; H 6.410 1.988 0.697; H 1.711 1.896 -2.828; H 0.387 4.378 -1.657; H 1.878 5.067 -0.958; H 1.688 4.966 -2.730", "run_times": ["ωB97X-D3(BJ) relaxations of a neutral species, with its vibrations, and its single points in four functionals and with spin–orbit coupling, and its ions at that structure, its Hartree–Fock orbitals and its dipole in small fields, in PySCF (28 atoms): 2,249 s on 16 vCPUs (AMD EPYC).", "ωB97X-D3(BJ) single points of a neutral and its cation, with the neutral's Hartree–Fock orbitals and G0W0 levels, in PySCF (28 atoms): 426 s on 16 vCPUs (Intel Xeon)."]}